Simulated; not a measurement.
{"formula": "In9Ga2Bi", "space_group": "P4/mmm", "property": "Bader charges", "method": {"name": "r²SCAN, with Bader's analysis of the density", "program": "our DFT code", "known_error": "In our tests on over 100 crystals, our DFT code's and VASP's mean charges of an element differed by 0.01 e in the median, and by about 0.3 e at most, in perchlorates, where our DFT code's match a calculation with all the electrons."}, "notes": ["Sites are numbered by element in the order of the structure's list, and are given only where an element's atoms differ by 0.05 e or more.", "A Bader charge is not an oxidation state: in a salt it's usually smaller, and in an alloy it also counts how the atoms share the space.", "Our own script averages the atoms' charges, and gives any maximum of the density on a bond between two like atoms of a non-metal or metalloid to those atoms.", "Electrons between the atoms, as in an electride, count as an atom's unless the density has a maximum there.", "The values leave out spin–orbit coupling."], "caution": "The crystal's structure or ground state is in some doubt; see the notes after the results.", "structure": {"cell": {"a": 4.783, "c": 13.443}, "sites": [["In", "1a", 0, 0, 0], ["In", "2e", 0, 0.5, 0.5], ["In", "2g", 0, 0, 0.3374], ["In", "4i", 0, 0.5, 0.1794], ["Ga", "2h", 0.5, 0.5, 0.3448], ["Bi", "1c", 0.5, 0.5, 0]], "relaxed_in": "r²SCAN", "starting_structure": "a calculated one from the Alexandria database"}, "values": {"mean_charges_e": {"In": 0.06, "Ga": -0.12, "Bi": -0.28}, "charges_of_unlike_sites_e": {"In1": 0.09, "In2": 0.05, "In3": 0.02, "In4": 0.08}, "mean_basin_volumes_Å3": {"In": 25.5, "Ga": 22.9, "Bi": 32.0}}, "ground_state": {"method": "r²SCAN", "program": "our DFT code", "energy_above_hull_meV_per_atom": 87, "magnetic_order": "none"}, "notes_on_the_results": {"notes": ["The remaining notes are on the crystal's structure and ground state.", "The crystal's relaxation moved far from the starting structure."]}, "run_times": {"this_property": ["Our DFT code, r²SCAN single point with Bader charges (12 atoms, 300 k-points): 33 s on 4 vCPUs (AMD EPYC)."]}}